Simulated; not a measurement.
{"formula": "C4H4Br2CuN8O6", "space_group": "P2_1/c", "property": "refractive index and optical absorption", "method": {"name": "r²SCAN+rVV10 by independent particles, moved to HSE06's gap, without excitons, local fields, phonons or spin–orbit coupling", "program": "dft", "known_error": "We have no test on magnets, and in our tests on 54 other crystals with direct gaps over 1.2 eV, it missed the refractive index measured below the gap by 3% on average."}, "notes": ["The onsets share the error of HSE06's gap. In our tests on nine magnetic oxides of copper, HSE06's gap was always wider than the measured one, by 1.4 eV on average.", "Coordinates of k are in the reciprocal axes of the conventional cell.", "The remaining notes are on the crystal's structure and ground state.", "Without a U, the gap in r²SCAN+rVV10 of a compound with moments on an open d shell can be several times too narrow.", "r²SCAN+rVV10 can choose the wrong magnetic order, or give one to a crystal that really has none."], "caution": "Some of these results are doubtful; see the notes after them.", "values": {"refractive_index_at_long_wavelengths": 1.8, "electronic_permittivity": 3.24, "refractive_index_at_589_nm": 1.84, "refractive_index_at_589_nm_by_polarisation": {"at 5° from c": 1.77, "along b": 1.78, "nearly perpendicular to the bc plane": 1.95}, "birefringence_at_long_wavelengths": 0.175, "birefringence_at_589_nm": 0.185, "abbe_number": 31, "onset_of_direct_absorption_at_1_per_μm_eV": 3.68, "onset_above_band_gap_eV": 0.02, "onset_of_direct_absorption_at_10_per_μm_eV": 5.2, "direct_absorption_at_589_nm_per_μm": 0, "efficiency_of_an_ideal_solar_cell_0.5_μm_thick_by_direct_absorption_percent": 0.5}, "structure": {"cell": {"a": 9.355, "b": 6.646, "c": 9.238, "beta": 94.25}, "sites": [["Cu", "2a", 0, 0, 0], ["C", "4e", 0.228, 0.2041, 0.4596], ["C", "4e", 0.4032, 0.1839, 0.1096], ["O", "4e", 0.0254, 0.5304, 0.288], ["O", "4e", 0.1169, 0.6947, 0.0597], ["O", "4e", 0.3049, 0.5455, 0.2583], ["N", "4e", 0.1834, 0.1405, 0.0293], ["N", "4e", 0.293, 0.0686, 0.1234], ["N", "4e", 0.3674, 0.1718, 0.5062], ["N", "4e", 0.4413, 0.0073, 0.4641], ["H", "4e", 0.1674, 0.1163, 0.3783], ["H", "4e", 0.5082, 0.1688, 0.1662], ["Br", "4e", 0.1595, 0.6836, 0.2365]], "relaxed_in": "r²SCAN+rVV10", "starting_structure": "a measured one from the Crystallography Open Database"}, "ground_state": {"method": "r²SCAN+rVV10", "program": "dft", "energy_above_hull_meV_per_atom": 840, "magnetic_order": "ferromagnetic", "kind_of_order_is_decided_in_this_method": false}, "notes_on_the_results": {"notes": ["Every transition is moved up by 2.09 eV, which makes the least direct gap 3.67 eV, as in HSE06. That is also its band gap, to within 0.02 eV.", "The transition across r²SCAN+rVV10's least direct gap, at the zone-boundary point k = (0.5, 0, 0), is forbidden or nearly so: its Kane energy 2|p|²/m is under 0.01 eV. The first transition at that point whose mean Kane energy is 1 eV or more lies 2.02 eV higher.", "Some polarisation reaches 1 per μm at 3.67 eV, and each has done so by 3.90 eV. But they don't all reach it at once until 5.00 eV.", "Up to 11 eV, the mean ε₂, smoothed by 0.1 eV, has peaks of 3.4 at 5.9 eV, 2.7 at 7.5 eV and 3.9 at 8.6 eV.", "The shift exceeds the gap that it corrects, so the strength of the absorption near the edge is uncertain. Where that absorption is strong, the index is uncertain too, even at long wavelengths. In a magnet one shift for all transitions is crude, and those within an ion's own shell, which colour many such crystals, are missing. Local fields, which are strong in a molecule or a molecular ion, would lower the index most along its bonds, and can halve the birefringence, though they hardly changed a carbonate's.", "The remaining notes are on the crystal's structure and ground state.", "The magnetic order is undecided, since the lowest states are too close to rank with confidence."]}, "run_times": {"this_property": ["HSE06 single point with band energies (50 atoms, 18 k-points, bands at 7 k-points, spin-polarised): 80 s on 32 vCPUs (AMD EPYC).", "r²SCAN+rVV10 single point with independent-particle optics (50 atoms, 64 k-points, 261 bands, k·p interpolation between the k-points, spin-polarised): 2.1 min on 16 vCPUs (AMD EPYC).", "r²SCAN+rVV10 single point with independent-particle optics (50 atoms, 64 k-points, 1 k-point for the optics, 67 empty bands, spin-polarised): 2.0 min on 16 vCPUs (AMD EPYC).", "Together these used 1.8 vCPU-hours."]}}